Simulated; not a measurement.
{"formula": "C6H8Br2Cl4N4Pd", "space_group": "C2/c", "property": "refractive index and optical absorption", "method": {"name": "r²SCAN+rVV10 by independent particles, moved to HSE06's gap, without excitons, local fields, phonons or spin–orbit coupling", "program": "dft", "known_error": "In our tests on three crystals of molecules or rare-gas atoms the refractive index was 6 to 9% too high, partly because their relaxed cells are denser than the measured ones."}, "notes": ["If this gap lies between the filled and the empty d levels of Pd, excitations within that shell can absorb light far below it.", "The onsets rest on HSE06's gap, which is too narrow in such crystals, and leave out excitons, which lower a real edge and so take back much of that error, or reverse it. In our two tests, that gap lay 0.3 and 0.4 eV above the measured edge of absorption.", "Coordinates of k are in the reciprocal axes of the conventional cell.", "The remaining notes are on the crystal's structure and ground state.", "In a crystal of molecules, the gap in r²SCAN+rVV10 was typically 35 to 45% narrower than by G₀W₀ in our tests."], "caution": "Some of these results are doubtful; see the notes after them.", "structure": {"cell": {"a": 16.209, "b": 7.189, "c": 14.146, "beta": 115.74}, "sites": [["Pd", "4c", 0.25, 0.25, 0], ["C", "8f", 0.0155, 0.1978, 0.5727], ["C", "8f", 0.03, 0.2682, 0.4918], ["C", "8f", 0.1615, 0.2753, 0.6326], ["N", "8f", 0.0989, 0.2039, 0.6589], ["N", "8f", 0.1209, 0.3153, 0.5307], ["H", "8f", 0.0456, 0.1459, 0.9239], ["H", "8f", 0.1131, 0.1599, 0.7335], ["H", "8f", 0.1519, 0.3719, 0.4874], ["H", "8f", 0.2326, 0.2985, 0.684], ["Br", "8f", 0.0505, 0.3028, 0.1478], ["Cl", "8f", 0.1677, 0.0179, 0.8831], ["Cl", "8f", 0.1799, 0.4735, 0.873]], "relaxed_in": "r²SCAN+rVV10", "starting_structure": "a measured one from the Crystallography Open Database"}, "values": {"refractive_index_at_long_wavelengths": 1.76, "electronic_permittivity": 3.11, "refractive_index_at_589_nm": 1.8, "refractive_index_at_589_nm_by_polarisation": {"at 16° from a": 1.7, "along b": 1.75, "at 41° from c": 1.95}, "birefringence_at_long_wavelengths": 0.219, "birefringence_at_589_nm": 0.246, "abbe_number": 27, "onset_of_direct_absorption_at_1_per_μm_eV": 3.92, "onset_above_band_gap_eV": 0.63, "onset_of_direct_absorption_at_10_per_μm_eV": 4.75, "direct_absorption_at_589_nm_per_μm": 0, "efficiency_of_an_ideal_solar_cell_0.5_μm_thick_by_direct_absorption_percent": 0.5}, "ground_state": {"method": "r²SCAN+rVV10", "program": "dft", "energy_above_hull_meV_per_atom": 184, "magnetic_order": "none"}, "notes_on_the_results": {"notes": ["Every transition is moved up by 1.31 eV, which makes the least direct gap 3.37 eV, as in HSE06. The band gap in HSE06 is 3.29 eV, and without phonons nothing is absorbed between the two.", "The transition across r²SCAN+rVV10's least direct gap, at the zone-boundary point k = (0.5, 0.5, −0.5), is forbidden or nearly so: its Kane energy 2|p|²/m is under 0.01 eV. The first transition at that point whose mean Kane energy is 1 eV or more lies 2.37 eV higher.", "Direct absorption that is under 1 per μm, but can still matter in a thick piece, begins at the least direct gap of 3.37 eV.", "Some polarisation reaches 1 per μm at 3.66 eV, but from 3.70 to 3.90 eV none does, and only at 5.49 eV do they all. The first polarisation lies at 45° from c and the last at 29° from a, 81° apart. In between, the strongest absorption falls back to 0.45 per μm, at 3.78 eV.", "Up to 10 eV, the mean ε₂, smoothed by 0.1 eV, has peaks of 1.9 at 5.0 eV, 4.6 at 6.2 eV, 2.4 at 7.0 eV and 3.3 at 9.1 eV.", "A weaker band lies below the main absorption, and the onset at 1 per μm may be either's."]}, "run_times": {"this_property": ["HSE06 single point with band energies (50 atoms, 15 k-points, bands at 5 k-points): 32 s on 32 vCPUs (Intel Xeon).", "r²SCAN+rVV10 single point with independent-particle optics (50 atoms, 30 k-points, 277 bands, k·p interpolation between the k-points): 53 s on 16 vCPUs (AMD EPYC).", "r²SCAN+rVV10 single point with independent-particle optics (50 atoms, 30 k-points, 1 k-point for the optics, 82 empty bands): 33 s on 16 vCPUs (AMD EPYC).", "Together these used 40 vCPU-minutes."]}}